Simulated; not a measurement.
{"material": "amorphous SiO₂/largely crystalline HfO₂ with an oxide layer of 50% Sr and 50% V", "family": "dipole layers between amorphous silica and largely crystalline hafnia", "design": {"dopant": "V", "codopant": "Sr", "share": 50}, "added_cations_1e14_per_cm2": {"Sr": 3.63, "V": 3.63}, "method": "Learned potentials made this structure. NEP89 quenched the two films, and PET-MAD relaxed them, and then, with every mass set to 25 u, melted the middle of the stack at 5000 K, held it at 3200 K for 4.5 ps, cooled it to 1400 K in 9 ps and then to 100 K, and relaxed it. r²SCAN at 500 eV (PAW, Γ point, dipole correction) then relaxed it for up to 12 steps, towards 0.12 eV/Å. Atoms tagged 0 stayed where the potentials put them, and those tagged 2 moved as one body. The undoped stacks' and crystalline oxides' values were calculated beforehand in the DFT code, with the same PAW files. A threshold shift is the vacuum step of a blank, which is the same stack with a layer of HfO₂, less this stack's.", "check_against_measurements": "This method missed its check: for six elements, differences between mean shifts were 0.32 V off, where 0.25 was allowed and predicting no change gives 0.44. That supports a large change's direction, and not its size. The other quantities are unchecked. Measured with Sr alone, in other stacks: the most negative of five caps of unknown dose (Kirsch et al., Applied Physics Letters, 2008), whose shifts were 0.25 to 0.6 V in size (Sivasubramani et al., VLSI Symposium 2007). No measured shift was compared for V.", "limits": "There is no silicon channel, gate metal or fixed charge, and the layer was put at the interface by hand. The potentials have no explicit long-range electrostatics. PET-MAD's energies favour large dipoles more than r²SCAN's do, so it probably exaggerates differences between layers. The slab's free faces can set its gap. The melt's height is fixed by an assumed volume for each oxide, which the added thickness mostly repeats.", "note": "This is one small glass. Its step scatters from glass to glass by 0.6 to 1.2 V, depending on the layer, so only the mean of many is a prediction. A state's shares are as the DFT code divides it among the atoms, and another division would give other shares.", "zero_of_the_shifts": "The blank only adds HfO₂ to HfO₂, which should shift nothing, yet its vacuum step lies 0.26 ± 0.05 V from that of the stack with no layer, for an unknown cause. So the zero of these shifts is unsure by about that much, and those from the blank were mostly more negative than the measured ones.", "threshold_shift_of_all_cells_V": {"mean": -0.648, "standard_error": 0.08, "cells": 126, "mean_from_the_stack_with_no_layer": -0.387}, "r2SCAN": {"vacuum_step_hafnia_less_silica_eV": -0.928, "slab_gap_eV": 2.445, "highest_filled_state_shares": {"O": 0.95, "Si": 0.0, "Hf": 0.05, "Sr": 0.0, "V": 0.0}, "lowest_empty_state_shares": {"O": 0.24, "Si": 0.0, "Hf": 0.03, "Sr": 0.0, "V": 0.72}, "threshold_shift_V": -0.901, "largest_force_left_eV_per_angstrom": 0.819, "dopants": {"Sr": {"effective_coordination_number": 5.72, "oxygen_bond_angstrom": 2.6, "share_of_its_oxygens_on_Si": 0.64, "share_of_its_oxygens_on_Hf": 0.36}, "V": {"effective_coordination_number": 3.78, "oxygen_bond_angstrom": 1.726, "share_of_its_oxygens_on_Si": 0.35, "share_of_its_oxygens_on_Hf": 0.35}}, "Si_O_Si_bridges": 39, "oxygens_on_one_Si": 18, "O_O_bonds": 0}, "structure_from_the_learned_potentials": {"cell_angstrom": [10.5, 10.5, 30.0], "elements": "O O Si O O Si O O O O Si Si O Si O O Si Si Si O Si O O O Si Si O O O O Si Si O O O O Si O O O O O Si O Si Si O Si O O O O Si O O O O O O O O Si O Si Si Si O O Si O O O O O Hf O O O O O O Hf Hf Hf Hf O Hf Hf O O O O O O O Hf O Hf O O O O O O Hf O Hf Hf O O Hf O Hf O O O O O Hf Hf Hf O O Hf O O O Hf O O O Hf Hf O O Hf O O O O Hf Hf O O Sr Sr O O O O O O O O Sr O O O V V V O Sr O V O", "tags": "1001110011011110011100101001010001101000000101000011000101100111111101012112212121111221111122222121122112221122212211111111222211122122121122221111111111111111111111", "positions_angstrom": [[10.019, 5.449, 11.338], [4.109, 6.675, 7.613], [1.584, 4.051, 8.136], [8.487, 6.421, 13.325], [7.345, 5.762, 11.119], [9.452, 6.266, 14.621], [2.352, 7.379, 5.86], [8.678, 5.124, 7.753], [2.284, 0.042, 9.818], [9.1, 3.535, 9.883], [1.629, 8.667, 6.58], [8.722, 6.333, 11.716], [6.318, 4.166, 18.831], [1.579, 9.084, 9.704], [9.454, 10.469, 12.083], [1.655, 8.47, 8.207], [7.398, 9.168, 8.669], [5.267, 10.135, 11.852], [9.252, 9.378, 10.962], [3.342, 7.744, 13.498], [3.836, 0.393, 6.438], [2.869, 3.189, 7.668], [3.69, 10.111, 12.372], [0.127, 3.354, 7.972], [2.744, 8.772, 12.368], [7.943, 5.652, 6.389], [7.91, 9.407, 5.569], [0.034, 9.322, 9.977], [6.96, 10.434, 7.749], [1.41, 9.249, 13.156], [5.672, 6.67, 8.033], [6.789, 10.482, 6.128], [5.194, 10.15, 5.888], [4.976, 10.108, 10.218], [10.181, 5.549, 17.175], [5.534, 3.272, 6.794], [3.957, 7.824, 17.293], [0.074, 8.82, 6.092], [6.182, 8.06, 8.728], [6.534, 6.389, 6.702], [7.602, 4.289, 5.517], [2.514, 9.981, 6.186], [3.943, 3.288, 6.439], [2.363, 8.222, 10.873], [9.007, 8.393, 6.295], [9.394, 4.116, 17.187], [3.984, 0.674, 8.043], [2.973, 6.073, 6.607], [8.116, 2.613, 7.42], [3.692, 1.853, 5.684], [0.16, 2.873, 11.802], [1.378, 4.288, 9.783], [9.042, 3.619, 8.268], [3.614, 4.779, 5.785], [7.008, 1.477, 5.484], [4.655, 5.629, 11.468], [8.846, 6.849, 5.742], [4.16, 3.233, 12.728], [9.396, 1.923, 14.354], [8.65, 8.45, 7.893], [5.913, 5.393, 9.001], [3.798, 0.565, 9.615], [7.932, 9.813, 10.05], [0.045, 4.021, 10.731], [4.919, 2.513, 11.514], [5.95, 5.133, 10.619], [8.372, 6.869, 15.706], [6.035, 3.492, 10.82], [7.038, 2.917, 6.254], [8.968, 7.839, 11.305], [1.665, 5.462, 7.358], [8.094, 3.78, 16.275], [0.453, 5.948, 24.51], [6.639, 2.517, 20.776], [2.582, 4.195, 20.401], [8.093, 7.689, 22.501], [5.372, 0.694, 22.696], [1.097, 4.254, 18.997], [8.137, 2.437, 24.455], [3.847, 9.426, 20.898], [0.447, 2.448, 24.515], [7.72, 7.892, 20.509], [2.471, 7.828, 20.457], [10.499, 5.95, 19.261], [5.087, 5.799, 19.03], [0.446, 9.45, 24.516], [6.845, 4.188, 24.083], [10.421, 9.479, 19.032], [1.345, 0.525, 18.367], [1.788, 9.982, 15.867], [6.167, 9.088, 12.573], [10.48, 2.91, 17.095], [8.093, 4.186, 22.497], [8.137, 9.434, 24.461], [5.372, 4.194, 22.693], [1.595, 7.699, 24.087], [0.122, 0.696, 22.699], [2.775, 0.62, 20.358], [2.843, 7.705, 22.5], [4.002, 2.452, 20.836], [9.309, 0.71, 18.984], [8.093, 0.685, 22.503], [5.372, 7.697, 22.695], [9.223, 2.56, 20.793], [5.264, 2.44, 19.182], [0.12, 7.698, 22.7], [4.257, 2.444, 22.982], [6.843, 7.689, 24.086], [6.597, 1.14, 18.69], [8.717, 7.685, 18.705], [1.593, 0.698, 24.09], [8.142, 5.933, 24.456], [9.508, 2.443, 22.984], [3.797, 1.007, 18.652], [5.696, 2.442, 24.51], [2.888, 9.45, 24.46], [7.247, 9.057, 16.651], [1.508, 2.28, 20.474], [7.725, 4.212, 20.404], [0.016, 2.369, 19.141], [1.856, 8.21, 14.908], [5.769, 1.221, 12.063], [9.909, 9.136, 16.939], [7.702, 0.755, 20.279], [2.844, 4.196, 22.497], [2.894, 5.949, 24.451], [2.891, 2.452, 24.459], [9.51, 5.942, 22.984], [1.492, 5.991, 20.703], [9.297, 9.296, 20.779], [4.033, 5.817, 20.818], [9.506, 9.445, 22.987], [6.842, 0.689, 24.087], [6.665, 6.166, 20.266], [5.7, 5.942, 24.507], [4.26, 5.945, 22.978], [9.189, 5.901, 20.81], [0.122, 4.193, 22.699], [5.312, 6.9, 17.24], [9.925, 4.698, 14.628], [1.598, 4.196, 24.085], [4.256, 9.446, 22.985], [5.695, 9.442, 24.513], [2.843, 0.703, 22.503], [6.179, 7.618, 14.445], [8.203, 1.937, 11.684], [2.939, 1.779, 16.312], [5.16, 5.388, 14.236], [3.892, 2.001, 10.373], [0.27, 7.143, 14.678], [3.782, 4.212, 18.703], [0.927, 7.684, 18.91], [9.009, 4.076, 18.802], [1.389, 9.588, 20.463], [0.878, 1.092, 13.189], [7.569, 3.578, 13.438], [3.983, 9.415, 17.002], [6.704, 9.496, 20.425], [8.539, 8.162, 16.957], [4.029, 4.998, 13.131], [8.68, 3.379, 14.61], [2.563, 5.033, 13.895], [2.002, 4.468, 16.368], [3.629, 7.46, 18.862], [2.726, 0.377, 17.1], [2.825, 7.119, 16.336]]}, "structure_after_r2SCAN": {"cell_angstrom": [10.5, 10.5, 30.0], "elements": "O O Si O O Si O O O O Si Si O Si O O Si Si Si O Si O O O Si Si O O O O Si Si O O O O Si O O O O O Si O Si Si O Si O O O O Si O O O O O O O O Si O Si Si Si O O Si O O O O O Hf O O O O O O Hf Hf Hf Hf O Hf Hf O O O O O O O Hf O Hf O O O O O O Hf O Hf Hf O O Hf O Hf O O O O O Hf Hf Hf O O Hf O O O Hf O O O Hf Hf O O Hf O O O O Hf Hf O O Sr Sr O O O O O O O O Sr O O O V V V O Sr O V O", "tags": "1001110011011110011100101001010001101000000101000011000101100111111101012112212121111221111122222121122112221122212211111111222211122122121122221111111111111111111111", "positions_angstrom": [[10.091, 5.197, 11.47], [4.109, 6.675, 7.613], [1.584, 4.051, 8.136], [8.599, 6.465, 13.255], [7.427, 5.609, 11.116], [9.412, 5.975, 14.593], [2.352, 7.379, 5.86], [8.678, 5.124, 7.753], [2.303, 0.016, 9.836], [9.095, 3.452, 9.878], [1.629, 8.667, 6.58], [8.823, 6.172, 11.662], [6.183, 3.575, 18.872], [1.605, 9.066, 9.698], [9.373, 10.135, 12.188], [1.655, 8.47, 8.207], [7.398, 9.168, 8.669], [5.21, 10.205, 11.886], [9.251, 9.193, 10.939], [3.565, 7.364, 13.214], [3.836, 0.393, 6.438], [2.869, 3.189, 7.668], [3.668, 9.914, 12.413], [0.127, 3.354, 7.972], [2.822, 8.519, 12.308], [7.943, 5.652, 6.389], [7.91, 9.407, 5.569], [0.078, 9.34, 10.034], [6.96, 10.434, 7.749], [1.525, 8.807, 13.214], [5.672, 6.67, 8.033], [6.789, 10.482, 6.128], [5.194, 10.15, 5.888], [4.986, 10.214, 10.249], [10.105, 4.957, 17.17], [5.534, 3.272, 6.794], [4.024, 7.339, 17.422], [0.074, 8.82, 6.092], [6.182, 8.06, 8.728], [6.534, 6.389, 6.702], [7.602, 4.289, 5.517], [2.514, 9.981, 6.186], [3.943, 3.288, 6.439], [2.396, 8.126, 10.784], [9.007, 8.393, 6.295], [9.271, 3.558, 17.182], [3.984, 0.674, 8.043], [2.973, 6.073, 6.607], [8.116, 2.613, 7.42], [3.692, 1.853, 5.684], [0.182, 2.544, 11.697], [1.388, 4.203, 9.795], [9.042, 3.619, 8.268], [3.614, 4.779, 5.785], [7.008, 1.477, 5.484], [4.777, 5.764, 11.484], [8.846, 6.849, 5.742], [3.969, 3.497, 12.634], [9.138, 1.685, 14.113], [8.65, 8.45, 7.893], [5.913, 5.393, 9.001], [3.783, 0.616, 9.617], [7.96, 9.766, 10.057], [0.071, 3.799, 10.739], [4.776, 2.625, 11.548], [5.975, 5.114, 10.615], [8.307, 6.463, 15.685], [5.95, 3.477, 10.798], [7.038, 2.917, 6.254], [9.052, 7.608, 11.023], [1.665, 5.462, 7.358], [7.965, 3.37, 16.239], [0.271, 5.353, 24.526], [6.475, 1.912, 20.81], [2.442, 3.58, 20.414], [7.911, 7.094, 22.517], [5.191, 0.099, 22.712], [0.982, 3.637, 18.982], [7.956, 1.843, 24.472], [3.656, 8.819, 20.889], [0.266, 1.853, 24.531], [7.523, 7.321, 20.52], [2.279, 7.238, 20.469], [10.362, 5.312, 19.282], [4.972, 5.221, 19.124], [0.264, 8.856, 24.532], [6.663, 3.594, 24.099], [10.226, 8.868, 19.041], [1.181, -0.105, 18.35], [1.859, 9.15, 15.965], [6.267, 9.254, 12.522], [10.302, 2.312, 17.077], [7.911, 3.592, 22.514], [7.956, 8.839, 24.477], [5.19, 3.599, 22.709], [1.413, 7.104, 24.103], [-0.059, 0.101, 22.715], [2.598, 0.021, 20.373], [2.661, 7.11, 22.516], [3.832, 1.874, 20.856], [9.148, 0.117, 19.029], [7.911, 0.091, 22.519], [5.19, 7.102, 22.711], [9.064, 1.998, 20.792], [5.123, 1.851, 19.209], [-0.061, 7.104, 22.716], [4.075, 1.85, 22.998], [6.662, 7.094, 24.102], [6.441, 0.537, 18.711], [8.442, 7.271, 18.669], [1.411, 0.104, 24.106], [7.96, 5.338, 24.472], [9.326, 1.848, 23.0], [3.596, 0.506, 18.677], [5.514, 1.847, 24.526], [2.707, 8.855, 24.476], [7.053, 8.672, 16.398], [1.328, 1.675, 20.474], [7.581, 3.609, 20.43], [-0.151, 1.761, 19.134], [2.023, 7.483, 14.814], [5.533, 1.317, 12.207], [9.665, 8.703, 16.943], [7.529, 0.156, 20.314], [2.662, 3.602, 22.513], [2.712, 5.354, 24.467], [2.709, 1.857, 24.475], [9.328, 5.348, 23.0], [1.331, 5.371, 20.709], [9.106, 8.7, 20.806], [3.867, 5.208, 20.857], [9.324, 8.851, 23.003], [6.66, 0.094, 24.103], [6.517, 5.548, 20.378], [5.518, 5.348, 24.523], [4.079, 5.351, 22.994], [9.034, 5.31, 20.799], [-0.06, 3.599, 22.715], [5.429, 6.505, 17.575], [9.7, 4.383, 14.459], [1.416, 3.601, 24.101], [4.074, 8.851, 23.002], [5.513, 8.847, 24.53], [2.662, 0.108, 22.52], [6.365, 7.58, 14.162], [8.124, 1.687, 11.654], [2.701, 1.148, 16.272], [5.154, 5.373, 14.255], [3.796, 2.044, 10.384], [0.281, 6.724, 14.847], [3.641, 3.645, 18.698], [0.706, 7.076, 18.93], [8.872, 3.51, 18.792], [1.196, 8.997, 20.47], [0.709, 0.694, 13.263], [7.331, 3.417, 13.36], [4.006, 8.939, 17.267], [6.5, 8.917, 20.499], [8.287, 7.77, 16.927], [3.957, 5.268, 13.157], [8.434, 3.119, 14.515], [2.501, 5.299, 14.026], [1.998, 3.926, 16.581], [3.392, 6.777, 18.858], [2.592, -0.235, 17.14], [3.1, 6.623, 16.261]]}, "run_times": ["melt and quench of 2 cells with the learned potential PET-MAD, 64 runs (166 atoms): 2,007 to 5,670 s each on 4 vCPUs (AMD EPYC, Intel Xeon).", "r²SCAN relaxation, 128 runs (166 atoms): 115 to 1,144 s each on 16 vCPUs (AMD EPYC, Intel Xeon).", "HSE06 single point, 4 runs (166 atoms): 723 to 1,045 s each on 16 vCPUs (AMD EPYC, Intel Xeon)."]}